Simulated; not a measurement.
{"formula": "La2AgCuO2S2", "space_group": "P-4m2", "property": "spin–orbit splittings at the band edges", "method": {"name": "r²SCAN with spin–orbit coupling", "program": "dft", "known_error": "In our tests on 11 semiconductors with no atom heavier than tellurium, r²SCAN's split-off energies were typically 5% under the measured ones (in Carrier and Wei, arXiv:cond-mat/0403409), while its gaps are usually too narrow, and its spin splittings have had only one test against measurement (Sakano et al., arXiv:1205.3005)."}, "notes": ["The bands, and so the gap, were made self-consistent with spin–orbit coupling, with no atom moved.", "The remaining notes are on the crystal's structure and ground state.", "r²SCAN binds monovalent Cu in oxides too weakly against divalent Cu and the metal, by about 0.1 eV for each Cu atom in our test against measurement. So it makes Cu₂O unstable against CuO and Cu, though the real one is stable.", "r²SCAN puts Cu's and Ag's filled d levels too high, so such a compound's gap is typically 0.6 to 1.1 eV too narrow, and can close."], "structure": {"cell": {"a": 4.03, "c": 8.827}, "sites": [["Ag", "1a", 0, 0, 0], ["La", "2g", 0, 0.5, 0.3586], ["Cu", "1b", 0.5, 0.5, 0], ["O", "1c", 0.5, 0.5, 0.5], ["O", "1d", 0, 0, 0.5], ["S", "2g", 0, 0.5, 0.8224]], "relaxed_in": "r²SCAN", "starting_structure": "a calculated one from the Open Quantum Materials Database"}, "values": {"r²SCAN_gap_without_the_coupling_eV": 1.86, "r²SCAN_gap_with_the_coupling_eV": 1.86, "valence_top_at": "Γ", "conduction_bottom_at": "Γ", "valence_spin_splitting_meV": 0, "valence_spin_splitting_coefficient_α_eV_Å": "under 0.05", "conduction_spin_splitting_meV": 0, "conduction_spin_splitting_coefficient_α_eV_Å": "under 0.05"}, "ground_state": {"method": "r²SCAN", "program": "dft", "energy_above_hull_meV_per_atom": 33, "magnetic_order": "none"}, "notes_on_the_results": {"notes": ["Without the coupling, neither edge is a threefold level that lies clear of the other bands, so no split-off energy is given.", "Spins at the valence edge: the band's two branches lie within 1 meV of each other. Near Γ they have no splitting that is linear in k, or one with a coefficient under 0.05 eV Å. The fit gives about 0.016, which is too small to be resolved here.", "Spins at the conduction edge: the band's two branches lie within 1 meV of each other. Near Γ they have no splitting that is linear in k, or one with a coefficient under 0.05 eV Å."]}, "run_times": {"this_property": ["r²SCAN+SOC single point with band energies (8 atoms, 64 k-points, with a search for the band edges over many further k-points): 25 s on 16 vCPUs (AMD EPYC)."]}}